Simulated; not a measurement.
{"formula": "SnS", "space_group": "Pnma", "property": "barrier to an ion's migration", "of": {"ion": "S", "charge": -2, "mechanism": "vacancy", "path": "the easiest that leads in all three directions"}, "method": {"name": "r²SCAN+rVV10 in a supercell, on paths from nudged elastic bands in the learned potential PET-MAD", "program": "The DFT code, with UPET 0.3.1 and ASE 3.30 for the paths", "known_error": "For doubly charged ions in crystals without moments we have compared only four barriers with measurements, which plain r²SCAN missed by 0.1 to 0.3 eV, three of them too low."}, "notes": ["The barrier is the least energy, above the lowest form of one isolated vacancy, at which the hops that were found join into one network in three directions. The energy to make the vacancy, its binding to other defects, and zero-point motion are left out.", "The supercell has 64 atoms and repeats every 11.9 Å, with the crystal's lattice held. The vacancy is made by removing S²⁻, against a uniform background charge, so no polaron goes with it.", "The potential's own values come from structures that the learned potential PET-MAD relaxed and DFT didn't. The potential was trained on r²SCAN, and has no notion of charge.", "Within one search, any second potential only recalculates the energies, with no atom moved, and its figures aren't given here.", "The search follows a limited number of forms and hops, and can miss a lower path.", "Fixed settings of the search for hops, unless a run says otherwise: BFGS relaxes the defect's forms to 0.015 eV/Å or for 150 steps, whichever comes first. A band starts with 5 to 9 images between its ends, and has springs of 1 eV/Å² and the improved tangent. FIRE moves it to 0.3 eV/Å or for 25 steps, and then, with its top image climbing and looser limits for the others, to 0.04 eV/Å or for 80 steps. A band that passes a resting place is split there. A top image that hasn't settled is then moved on its own, by BFGS. A hop is given up if its ends relax to other places, if over 0.12 eV/Å is left on its top image, or if an atom jumps over 2.2 Å between images. In a larger cell BFGS relaxes each form and saddle to 0.01 eV/Å or for 110 steps, with a saddle kept from moving along its band. Any band still running 120 minutes into the search is stopped, and so is any relaxation at 180 minutes.", "Fixed settings of DFT's correction of a hop: it takes up to 10 quasi-Newton steps, which start from the potential's force constants and move no atom over 0.2 Å. They end once the next is predicted to change the energy by under 0.02 eV, or 0.06 after the last that is allowed, and that change is added. A saddle whose first forces reach 0.15 eV/Å (rms) is also tested by a step off it, if any step is left.", "The values leave out spin–orbit coupling."], "caution": "Some of these results are doubtful; see the notes after them.", "values": {"barrier_in_all_three_directions_eV": 1.37, "hops_calculated_in_DFT": [{"between": "two S sites", "length_Å": 3.89, "saddle_above_the_lowest_form_eV": 1.37}], "neighbours_of_the_moving_ion": {"at_the_limiting_saddle": "3 Sn at 2.55 to 2.68 Å and 2 S at 3.36 to 3.83 Å", "nearest_other_atom_there": "Sn at 3.47 Å", "nearest_Sn_there_had_they_not_moved": "2.15 to 2.69 Å", "nearest_Sn_when_it_is_on_its_lattice_site": "3 at 2.64 Å"}, "by_the_learned_potential_alone": {"barrier_in_all_three_directions_without_size_correction_eV": null, "energies_along_the_limiting_hop_without_size_correction_eV": [0.0, 0.27, 0.89, 1.43, 1.32, 1.0, 0.47, 0.24, 0.01], "limiting_hop_bows_by_Å": 0.6}}, "structure": {"cell": {"a": 11.176, "b": 3.956, "c": 4.444}, "sites": [["Sn", "4c", 0.1186, 0.25, 0.1289], ["S", "4c", 0.3501, 0.25, 0.0154]], "relaxed_in": "r²SCAN+rVV10", "starting_structure": "a measured one from the Crystallography Open Database"}, "ground_state": {"method": "r²SCAN+rVV10", "program": "dft", "energy_above_hull_meV_per_atom": 0, "magnetic_order": "none"}, "notes_on_the_results": {"notes": ["The path also needs 1 other kind of hop, with a lower saddle, which this calculation left to the potential.", "The barrier isn't corrected for the strain between the defect and its periodic copies, which is often worth 0.1 eV. The potential's correction, from a cell of 320 atoms (21.3 Å), wasn't applied, since its energies, on structures that it relaxed and DFT didn't, shift there against each other by up to 0.33 eV, which is more than strain would explain, so the cell's size may matter more than usual. By a sum over point charges, the charge's interaction with its copies makes the barrier too high by about 0.5 eV divided by the static permittivity, which wasn't calculated.", "On the potential's vacancy and saddle, r²SCAN+rVV10 found forces of 0.15 eV/Å (rms). Relaxing them in r²SCAN+rVV10 moved atoms by up to 1.01 Å. That took 7 steps for the vacancy and 1 step for the saddle.", "The easiest path, which crosses the crystal in the bc plane, takes 0.66 eV, by a calculation that rests partly on structures which only the potential relaxed.", "The potential's own barrier has no value, since the top of a hop that may decide the barrier changes from 0.68 to 0.41 eV between supercells of 64 and 320 atoms. Taken as they stand, its energies give 1.43 eV in this supercell.", "The remaining notes are on the crystal's structure and ground state.", "At its size, the gap in r²SCAN+rVV10 is typically 20 to 40% too narrow, by our tests, and can be under half the real one."]}, "run_times": {"this_property": ["The learned potential PET-MAD, relaxations and nudged elastic bands for a vacancy's hops (63 atoms, at least 4 paths, minima and saddles relaxed again with 319 atoms): 2.5 min on 16 vCPUs (AMD EPYC).", "The learned potential PET-MAD, finite-difference Hessian to precondition DFT's steps, 2 runs (63 atoms): 39 to 40 s each on 4 vCPUs (AMD EPYC).", "r²SCAN+rVV10 single point, 10 runs (63 atoms, 1 k-point, charged cell): 22 to 32 s each on 4 vCPUs (AMD EPYC), summing to 4.9 min.", "Together these used 65 vCPU-minutes."]}}